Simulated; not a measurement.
{"formula": "La14CSb8O7", "space_group": "P4bm", "property": "electric field gradients and quadrupole couplings", "method": {"name": "r²SCAN+rVV10", "program": "dft", "known_error": "In our tests on 74 crystals, 83 quadrupole couplings of various elements lay typically 10% from the measured ones, and within 25% four times in five, though small ones can be far off."}, "notes": ["The gradients are for atoms at rest. Vzz is the tensor's principal value of largest size. A coupling is the size of eQVzz/h, for the isotope's tabulated quadrupole moment Q (Stone, IAEA, INDC(NDS)-0833, 2021). A site's number counts its element's sites in the structure's order.", "Spin–orbit coupling is left out, which can move the gradients at and beside Sb. In our tests it moved some heavy elements' by next to nothing, and Bi's in Bi₂Se₃ by over half."], "caution": "Some of these results are doubtful; see the notes after them.", "values": {"sites": {"La1": {"Vzz_1e21_V_per_m2": -8.96, "asymmetry": 0.0, "isotope": "139La", "quadrupole_coupling_size_MHz": 44.6, "highest_NQR_line_MHz": 9.56}, "La2": {"Vzz_1e21_V_per_m2": -13.6, "asymmetry": 0.03, "isotope": "139La", "quadrupole_coupling_size_MHz": 67.8, "highest_NQR_line_MHz": 14.5}, "La3": {"Vzz_1e21_V_per_m2": 16.1, "asymmetry": 0.73, "isotope": "139La", "quadrupole_coupling_size_MHz": 80.4, "highest_NQR_line_MHz": 16.2}, "La4": {"Vzz_1e21_V_per_m2": -12.1, "asymmetry": 0.04, "isotope": "139La", "quadrupole_coupling_size_MHz": 60.5, "highest_NQR_line_MHz": 13.0}, "La5": {"Vzz_1e21_V_per_m2": -11.9, "asymmetry": 0.03, "isotope": "139La", "quadrupole_coupling_size_MHz": 59.5, "highest_NQR_line_MHz": 12.7}, "La6": {"Vzz_1e21_V_per_m2": -19.4, "asymmetry": 0.79, "isotope": "139La", "quadrupole_coupling_size_MHz": 96.6, "highest_NQR_line_MHz": 19.3}, "C": {"Vzz_1e21_V_per_m2": 0.36, "asymmetry": 0.0}, "Sb1": {"Vzz_1e21_V_per_m2": 9.21, "asymmetry": 0.0, "Vzz_axis": "along c (along its bonds to C and La)", "isotope": "121Sb", "quadrupole_coupling_size_MHz": 121, "highest_NQR_line_MHz": 36.3}, "Sb2": {"Vzz_1e21_V_per_m2": 2.51, "asymmetry": 0.3, "Vzz_axis": "at right angles to c", "isotope": "121Sb", "quadrupole_coupling_size_MHz": 33.0, "highest_NQR_line_MHz": 9.73}, "Sb3": {"Vzz_1e21_V_per_m2": -2.43, "asymmetry": 0.57, "Vzz_axis": "at 65° to its shortest bond (to La)", "isotope": "121Sb", "quadrupole_coupling_size_MHz": 31.9, "highest_NQR_line_MHz": 9.05}, "Sb4": {"Vzz_1e21_V_per_m2": 1.72, "asymmetry": 0.9, "Vzz_axis": "at 43° to its shortest bond (to La)", "isotope": "121Sb", "quadrupole_coupling_size_MHz": 22.6, "highest_NQR_line_MHz": 6.09}, "O1": {"Vzz_1e21_V_per_m2": -0.78, "asymmetry": 0.63, "isotope": "17O", "quadrupole_coupling_size_MHz": 0.481, "highest_NQR_line_MHz": 0.135}, "O2": {"Vzz_1e21_V_per_m2": -1.09, "asymmetry": 0.67, "isotope": "17O", "quadrupole_coupling_size_MHz": 0.673, "highest_NQR_line_MHz": 0.188}, "O3": {"Vzz_1e21_V_per_m2": -0.84, "asymmetry": 0.67, "isotope": "17O", "quadrupole_coupling_size_MHz": 0.523, "highest_NQR_line_MHz": 0.146}}}, "structure": {"cell": {"a": 13.171, "c": 9.477}, "sites": [["La", "2a", 0, 0, 0], ["La", "2b", 0.5, 0, 0.0243], ["La", "4c", 0.1094, 0.6094, 0.6859], ["La", "4c", 0.2509, 0.7509, 0.0142], ["La", "8d", 0.0091, 0.7508, 0.3445], ["La", "8d", 0.115, 0.154, 0.6783], ["C", "2a", 0, 0, 0.7494], ["Sb", "2a", 0, 0, 0.373], ["Sb", "2b", 0.5, 0, 0.3846], ["Sb", "4c", 0.2588, 0.7588, 0.3718], ["Sb", "8d", 0.0013, 0.7491, 0.9862], ["O", "2b", 0.5, 0, 0.7887], ["O", "4c", 0.236, 0.736, 0.7738], ["O", "8d", 0.0289, 0.7593, 0.588]], "relaxed_in": "r²SCAN+rVV10", "starting_structure": "a calculated one from the Materials Project"}, "ground_state": {"method": "r²SCAN+rVV10", "program": "dft", "energy_above_hull_meV_per_atom": 17, "magnetic_order": "none"}, "notes_on_the_results": {"notes": ["By Löwdin's projections, Sb1's p orbital along the axis of Vzz holds 1.26 electrons, and the two across it 1.32 each on average; Sb2's p orbital along the axis of Vzz holds 1.31 electrons, and the two across it 1.36 each on average; Sb3's p orbital along the axis of Vzz holds 1.35 electrons, and the two across it 1.33 each on average. These counts move charge from anions to cations, so they compare only between sites with like neighbours, and to about 0.03 electron. In our tests an imbalance of under 0.2 electron followed the gradient poorly.", "At La1, La2, La3, La4, La5, La6, C, O1, O2 and O3, a coarser mesh of k-points may change the gradient by up to a quarter, or by 0.04 × 10²¹ V/m² where it is small.", "Where the asymmetry is near 1, Vzz's sign and axis say little."]}, "run_times": {"this_property": ["r²SCAN+rVV10 single point with electric field gradients, 2 runs (60 atoms): 2.6 min (54 k-points) and 3.0 min (72 k-points) on 16 vCPUs (AMD EPYC).", "r²SCAN+rVV10 single point (60 atoms, 54 k-points): 4.5 min on 16 vCPUs (AMD EPYC).", "Together these used 2.7 vCPU-hours."]}}